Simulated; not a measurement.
{"formula": "MnRhPdZn", "space_group": "F-43m", "property": "plasma frequency and Fermi velocity", "method": {"name": "r²SCAN", "program": "The DFT code and BoltzTraP2 26.3.1", "known_error": "In our tests on 28 metals, its plasma frequencies missed the measured ones by 13% in the median and were mostly too high, most of all in the magnets Fe and FeSn, at 1.7 and 2.6 times the measured."}, "notes": ["BoltzTraP2 interpolated the bands from 213 irreducible k-points. The sums over the Fermi surface are at 300 K, without spin–orbit coupling, averaged over magnetic domains. The plasma frequency is Drude's, unscreened. All electrons are taken to have one mean free path λ, which isn't calculated. Correlations that make electrons heavier are left out.", "These are the figures of the magnetic order that is given, and can change much with that order.", "The remaining notes are on the crystal's structure and ground state.", "r²SCAN can give a metal moments that are too large, or that the real one lacks, and can choose the wrong order."], "caution": "The crystal's structure or ground state is in some doubt; see the notes after the results.", "structure": {"cell": {"a": 6.067}, "sites": [["Mn", "4a", 0, 0, 0], ["Rh", "4c", 0.25, 0.25, 0.25], ["Pd", "4d", 0.75, 0.75, 0.75], ["Zn", "4b", 0.5, 0.5, 0.5]], "relaxed_in": "r²SCAN", "starting_structure": "a calculated one from the Alexandria database"}, "values": {"plasma_frequency_eV": 4.04, "rms_fermi_velocity_1e5_m_per_s": 5.72, "resistivity_times_mean_free_path_1e-16_ohm_m2": 18.0}, "ground_state": {"method": "r²SCAN", "program": "dft", "energy_above_hull_meV_per_atom": 12, "magnetic_order": "antiferromagnetic"}, "notes_on_the_results": {"notes": ["On their own k-mesh, these sums have 0.27 states per eV and atom at the Fermi level.", "The remaining notes are on the crystal's structure and ground state.", "In its magnetic order, a distortion strains the crystal by up to 0.3%, which is averaged out in the structure that is given."]}, "run_times": {"this_property": ["r²SCAN single point with band energies, 3 runs (8 atoms, 2,048 k-points, spin-polarised): from 23 s (bands at 98 k-points) to 42 s (bands at 320 k-points) on 16 vCPUs (AMD EPYC), summing to 89 s.", "BoltzTraP2, band interpolation and Boltzmann transport, 2 runs (8 atoms, 8 bands): 9 s (98 irreducible k-points) and 9 s (213 irreducible k-points) on 4 vCPUs (Intel Xeon).", "Together these used 25 vCPU-minutes."]}}